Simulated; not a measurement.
{"formula": "YNbRh2Bi2", "space_group": "Pmn2_1", "property": "band gap under pressure", "method": {"name": "r²SCAN, from cells of slightly less and more volume with the shape and atoms relaxed, at 0 K", "program": "dft", "known_error": "In our tests of r²SCAN on nine mostly stiff crystals without moments, the gap's dE/d ln V was on average 1.0 eV from the measured one and its dE/dP 7 meV per GPa, though a soft crystal's error per GPa can be many times that."}, "notes": ["The slopes leave out spin–orbit coupling, which can change them."], "caution": "Some of these results are doubtful; see the notes after them.", "values": {"gap_slope_with_pressure_meV_per_GPa": 1.1, "gap_slope_with_log_volume_eV": -0.13, "least_direct_gap_slope_with_log_volume_eV": -1.22, "hydrostatic_bulk_modulus_GPa": 117}, "structure": {"cell": {"a": 4.57, "b": 9.1, "c": 6.447}, "sites": [["Y", "2a", 0, 0.1251, 0], ["Nb", "2a", 0, 0.6208, 0.0246], ["Rh", "2a", 0, 0.3917, 0.2824], ["Rh", "2a", 0, 0.8485, 0.237], ["Bi", "2a", 0, 0.1264, 0.4957], ["Bi", "2a", 0, 0.6258, 0.535]], "relaxed_in": "r²SCAN", "starting_structure": "a calculated one from the Open Quantum Materials Database"}, "ground_state": {"method": "r²SCAN", "program": "dft", "energy_above_hull_meV_per_atom": 0, "band_gap_eV": 0.71, "band_gap_with_spin_orbit_eV": 0.65, "magnetic_order": "none"}, "notes_on_the_results": {"notes": ["With 2% less and more volume (steps of 0.02 in ln V), and the shape and atoms relaxed, the pressure changes by +2.46 and −2.22 GPa, which is a bulk modulus of 117 GPa. Each 1% of volume changes a by 0.32%, b by 0.36% and c by 0.32%.", "The r²SCAN gap changes by +3 meV when squeezed and by −2 meV when stretched, so dE/d ln V is −0.13 eV and dE/dP is 1.1 meV per GPa.", "The least direct gap changes by +24 meV when squeezed and by −25 meV when stretched, so its dE/d ln V is −1.22 eV and its dE/dP is 10.5 meV per GPa.", "A slope of under 1 eV in the volume is within the method's error, so even its sign is unsure.", "The remaining notes are on the crystal's structure and ground state.", "Spin–orbit coupling narrows the gap in r²SCAN little, if at all. In our tests on such compounds of Pb, Bi or Po, that gap was typically 20 to 30% narrower than HSE06's, which may itself be too wide."]}, "run_times": {"this_property": ["r²SCAN relaxation in a fixed cell, 6 runs (12 atoms, 140 k-points): from 14 s (1 step) to 33 s (4 steps) on 16 vCPUs (AMD EPYC), summing to 2.2 min.", "r²SCAN single point with band energies, 3 runs (12 atoms, bands at 37 k-points): from 31 s to 37 s (both of those: 96 k-points) on 4 vCPUs (AMD EPYC), summing to 99 s.", "Together these used 41 vCPU-minutes."]}}